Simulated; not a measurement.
{"formula": "KCuZrCl6", "space_group": "P-31c", "property": "electric field gradients and quadrupole couplings", "method": {"name": "r²SCAN+rVV10", "program": "dft", "known_error": "In our tests on 74 crystals, 83 quadrupole couplings of various elements lay typically 10% from the measured ones, and within 25% four times in five, though small ones can be far off."}, "notes": ["The gradients are for atoms at rest. Vzz is the tensor's principal value of largest size. A coupling is the size of eQVzz/h, for the isotope's tabulated quadrupole moment Q (Stone, IAEA, INDC(NDS)-0833, 2021).", "The remaining notes are on the crystal's structure and ground state.", "r²SCAN binds monovalent Cu in halides too weakly against divalent Cu and the metal, by 0.3 to 0.5 eV for each Cu atom in our tests against measurement. So it makes the real CuCl, CuBr and CuI unstable, and halides with less Cu too stable.", "r²SCAN+rVV10 puts Cu's and Ag's filled d levels too high, so such a compound's gap is typically 1 to 2 eV too narrow, and can close."], "caution": "Some of these results are doubtful; see the notes after them.", "values": {"sites": {"K": {"Vzz_1e21_V_per_m2": -0.85, "asymmetry": 0.0, "isotope": "39K", "quadrupole_coupling_size_MHz": 1.24, "highest_NQR_line_MHz": 0.621}, "Cu": {"Vzz_1e21_V_per_m2": 1.2, "asymmetry": 0.0, "Vzz_axis": "along c", "isotope": "63Cu", "quadrupole_coupling_size_MHz": 6.36, "highest_NQR_line_MHz": 3.18}, "Zr": {"Vzz_1e21_V_per_m2": -0.54, "asymmetry": 0.0, "isotope": "91Zr", "quadrupole_coupling_size_MHz": 2.31, "highest_NQR_line_MHz": 0.693}, "Cl": {"Vzz_1e21_V_per_m2": -4.69, "asymmetry": 0.89, "isotope": "35Cl", "quadrupole_coupling_size_MHz": 9.26, "highest_NQR_line_MHz": 5.2}}}, "structure": {"cell": {"a": 6.447, "c": 13.546}, "sites": [["K", "2b", 0, 0, 0], ["Cu", "2c", "1/3", "2/3", 0.25], ["Zr", "2d", "2/3", "1/3", 0.25], ["Cl", "12i", 0.0045, 0.3692, 0.6444]], "relaxed_in": "r²SCAN+rVV10", "starting_structure": "a calculated one from the Alexandria database"}, "ground_state": {"method": "r²SCAN+rVV10", "program": "dft", "energy_above_hull_meV_per_atom": 55, "magnetic_order": "none"}, "notes_on_the_results": {"notes": ["By Löwdin's projections, Cu's d orbitals hold 9.89 electrons, and dxy + dx²−y² − (dxz + dyz)/2 − dz² is +0.03, with z along the axis of Vzz. These counts move charge from anions to cations, so they compare only between sites with like neighbours, and to about 0.03 electron. A positive imbalance makes Vzz more positive, but uneven p orbitals, which aren't counted, often outweigh it.", "Where the asymmetry is near 1, Vzz's sign and axis say little."]}, "run_times": {"this_property": ["r²SCAN+rVV10 single point with electric field gradients (18 atoms, 108 k-points): 14 s on 16 vCPUs (Intel Xeon).", "r²SCAN+rVV10 single point (18 atoms, 108 k-points): 22 s on 16 vCPUs (Intel Xeon).", "Together these used 9.6 vCPU-minutes."]}}